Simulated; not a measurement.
{"formula": "TeSeO4", "space_group": "Cc", "property": "point defect", "of": {"defect": "Al on Te's site"}, "method": {"name": "r²SCAN supercell at one k-point, searched from several starting structures in PBEsol, corrected for its size, and set against HSE06's band edges", "program": "VASP 6.6.1, with our DFT code for the band edges and the permittivity, and pydefect 0.10.1 for the correction", "known_error": "Twenty-four acceptors' levels were 0.26 eV from measured ones on average, and mostly too deep; formation energies were 0.5 eV off for Schottky and Frenkel pairs, nearly all in halides, and a like calculation of neutral oxygen vacancies was 0.8 eV off."}, "notes": ["The remaining notes are on the crystal's structure and ground state.", "The gap in r²SCAN is typically 20 to 30% too narrow, by our tests.", "With spin–orbit coupling a gap in r²SCAN is usually too narrow, so it needn't be nearer the real one than the gap without."], "caution": "Some of these results are doubtful; see the notes after them.", "structure": {"cell": {"a": 8.078, "b": 12.558, "c": 4.462, "beta": 123.4}, "sites": [["Te", "4a", 0, 0.1107, 0], ["Se", "4a", 0.0014, 0.3777, 0.2583], ["O", "4a", 0.1881, 0.3902, 0.1809], ["O", "4a", 0.3146, 0.1068, 0.3123], ["O", "4a", 0.498, 0.4528, 0.885], ["O", "4a", 0.4988, 0.2544, 0.8238]], "relaxed_in": "r²SCAN", "starting_structure": "a measured one from the Crystallography Open Database"}, "values": {"host_band_gap_eV": 4.19, "stable_charges": [-1, -3], "further_charges_may_be_stable": true, "transition_levels": [{"charges": "-1/-3", "above_valence_band_eV": 2.73, "below_conduction_band_eV": 1.46}], "formation_energy_with_fermi_level_at_valence_band_top_eV": {"-1": 2.76, "-2": 5.75, "-3": 8.23}, "formation_energy_with_fermi_level_in_mid_gap_eV": 0.66, "growth_for_these_energies": {"favours_the_defect": "most", "chemical_potentials_from_elements_at_0_K_eV": {"Al": -6.91, "Te": -1.0}, "in_equilibrium_with": ["O₂ gas at 1000 K and 1 bar", "elemental Se", "solid Al₂TeO₆ (structure by analogy)"]}, "capture_of_a_carrier": {"charge_before": -3, "captures": "hole", "zero_phonon_line_eV": 2.48, "relaxation_energy_eV": 0.78, "mean_phonon_energy_meV": 57, "huang_rhys_factor": null, "classical_barrier_to_nonradiative_capture_eV": 0.93, "emission_peak_if_radiative_eV": 1.7, "emission_width_at_300_K_eV": 0.56}}, "ground_state": {"method": "r²SCAN", "program": "our DFT code", "energy_above_hull_meV_per_atom": 0, "magnetic_order": "none"}, "notes_on_the_results": {"notes": ["Charges from −1 to −3 were calculated, in a supercell of 60 atoms whose images lie 9.8 Å apart. There, at one mean-value k-point, away from Γ, VASP relaxed eight defect structures with PBEsol, and then, with r²SCAN, the best at each charge that the defect held. A relaxation stops, often at its first step in the second functional, once it is predicted to gain under 4 meV more in the first or 8 meV in the second, and that gain is counted. One that runs out of steps may have up to 50 meV left. The size correction (after Kumagai and Oba) uses a static permittivity taken as 7 to 165 by axis. In our DFT code's perturbation theory with r²SCAN a polar vibration is too near zero in frequency to fix the permittivity, and that vibration is taken as real and very soft. Of two sites it is on the one that is lowest at a charge of −3, by 0.30 eV in PBEsol. Its other charges were started only there, and on another site its levels may differ.", "Aligned by the mean electrostatic potential, HSE06's valence-band top lies 0.49 eV below r²SCAN's, and its conduction-band bottom 0.32 eV above r²SCAN's, whose gap is 3.39 eV with the supercell's settings. These values leave out spin–orbit coupling, which narrows the ground state's gap by 0.13 eV. Unless it is said below, a deep level stays put while those edges move, so its depth changes by that edge's shift.", "The level (−1/−3) takes more than one electron at once (negative U), and there the charge −2 lies 0.25 eV higher. It isn't known whether the defect can turn positive.", "At a charge of −3, it has 5 O at 1.78 to 1.92 Å, where Te had 5 O at 1.90 to 2.23 Å, and lies 0.3 Å off the site, and one Se atom has moved 0.9 Å off its site. At a charge of −1, it has 5 O at 1.77 to 1.91 Å, where Te had 5 O at 1.90 to 2.23 Å, and lies 0.3 Å off the site.", "At a charge of −3 the defect can capture a hole from the valence-band top, which frees 2.48 eV. The atoms then move, by 5.6 amu^½ Å in mass-weighted distance, and give 0.78 eV to phonons, so the emission peaks at 1.70 eV. Of that relaxation, 0.03 eV is the correction for the cell's size, mostly for the ions' polarisation beyond it. The motion and its forces are only those within the cell. By the forces that set off that motion, the phonons' mean energy is 57 meV, and so the Huang–Rhys factor is 14. That makes the band 0.50 eV wide at half its height in the cold, and 0.56 eV at 300 K. The two states' parabolas cross 0.93 eV up, which is the classical barrier to capture without light. Any error in HSE06's gap passes into these energies. This capture is at the level (−2/−3), 2.48 eV above the valence-band top and 1.71 eV below the conduction-band bottom. That isn't among the levels above, since the state at a charge of −2 misses being stable by 0.25 eV where it comes nearest. In that state, with one unpaired electron and 56% of the atoms' spin on one Se, it has 5 O at 1.77 to 1.91 Å, where Te had 5 O at 1.90 to 2.23 Å, and lies 0.4 Å off the site. Stiff modes rule the phonons' mean energy, and far softer ones the atoms' motion, so that Huang–Rhys factor can't be trusted. The hole is taken from its band's edge, though by this method it first traps itself in this crystal, by 0.54 eV, which would lower the zero-phonon line by as much. In our tests in GaN, this method's emission peaks were 0.15 to 0.9 eV too low.", "These further numbers aren't settled. With a calculated band mass of 1.5 free-electron masses, a hydrogen-like model would bind the hole at a charge of 0 by roughly 0.03 eV.", "No charge more positive than −1 was calculated. The defect may rearrange again to take more carriers, so which of those are stable isn't known.", "These numbers aren't settled, and are only for information. With the Fermi level at the valence-band top, the formation energy came out at 2.73 eV or less at a charge of 0. A bound isn't a run's energy, but that of the next charge with a weakly bound carrier added.", "O₂ is taken as no richer than at 1000 K and 1 bar, and all else is at 0 K. With the Fermi level less than 1.45 eV below the conduction-band bottom its energy is below zero, so it would form until it had pushed the Fermi level back.", "Only the nearest neighbours are listed, so longer bonds may be left out. HSE06 often makes so wide a gap too narrow, by a few tenths of an eV or, in the widest, by over 2 eV, so levels may lie further from one edge or both than is given, and one just inside the true gap may be missed. The edges' error also passes into the formation energies of charged states, and of those with a shallow or localised carrier.", "The remaining notes are on the crystal's structure and ground state.", "The crystal's structure is within 0.1 Å of space group Ima2.", "The crystal's relaxation began in space group P1 with 12 atoms in the primitive cell, and ended within 0.03 Å of the higher symmetry of space group Cc."]}, "run_times": {"this_property": ["Our DFT code, r²SCAN single point (12 atoms, 45 k-points): 9 s on 4 vCPUs (AMD EPYC).", "Our DFT code, r²SCAN single point (12 atoms, 210 k-points): 10 s on 16 vCPUs (AMD EPYC).", "Our DFT code, HSE06 single point with band energies (12 atoms, 45 k-points, bands at 6 k-points): 77 s on 16 vCPUs (AMD EPYC).", "Our DFT code, r²SCAN single point with band energies (12 atoms, 112 k-points, bands at 4 k-points): 23 s on 4 vCPUs (AMD EPYC).", "Our DFT code, r²SCAN DFPT Γ-point phonons, permittivity and Born charges with their ground state (12 atoms, 45 k-points, 256-point k-mesh for the density and further k-points of its own for the field's response): 62 s on 16 vCPUs (AMD EPYC).", "Our DFT code, r²SCAN DFPT Γ-point phonons with their ground state (12 atoms, 200 k-points): 77 s on 16 vCPUs (AMD EPYC).", "pydefect, finite-size charge corrections, 13 runs: 2 to 3 s each on 4 vCPUs (AMD EPYC), summing to 35 s.", "Its runs, timed or not, include those on the perfect crystal, and any on an element, but not those behind its hull of competing phases."]}}